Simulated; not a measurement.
{"formula": "GaVO4", "space_group": "Cmcm", "property": "point defect", "of": {"defect": "Cl on O's site", "site": ["O", "8f", 0, 0.238, 0.0297]}, "method": {"name": "HSE06 supercell at one k-point, with the atoms held where r²SCAN left them after a search in PBEsol, and corrected for its size", "program": "VASP 6.6.1, with our DFT code for the band gap and the permittivities, and pydefect 0.10.1 for the correction", "known_error": "Twenty donors' levels were 0.13 eV from measured ones on average, but the eight deeper than 0.1 eV were 0.3 off and the worst 1.2."}, "notes": ["Each charge's spin was chosen in PBEsol, at a k-point that splits degenerate levels, so a higher one may be the true one. Only the nearest neighbours are listed, so longer bonds may be left out.", "In such a compound of V, HSE06's gap may be too wide as well as too narrow, and the levels' depths err with it.", "The remaining notes are on the crystal's structure and ground state.", "In our tests on thirteen oxides of pentavalent V, the gap in r²SCAN was from 13% narrower than the measured one to 30% wider, and more often wider."], "caution": "Some of these results are doubtful; see the notes after them.", "structure": {"cell": {"a": 5.576, "b": 8.194, "c": 6.017}, "sites": [["Ga", "4a", 0, 0, 0], ["V", "4c", 0, 0.3579, 0.25], ["O", "8f", 0, 0.238, 0.0297], ["O", "8g", 0.2338, 0.9794, 0.25]], "relaxed_in": "r²SCAN", "starting_structure": "a calculated one from the Alexandria database"}, "values": {"host_band_gap_eV": 4.76, "stable_charges": null, "transition_levels": [{"charges": "+1/0", "above_valence_band_eV": 2.48, "below_conduction_band_eV": 2.28}, {"charges": "0/-1", "above_valence_band_eV": null, "below_conduction_band_eV": null}]}, "ground_state": {"method": "r²SCAN", "program": "our DFT code", "energy_above_hull_meV_per_atom": 0, "magnetic_order": "none"}, "notes_on_the_results": {"notes": ["Charges from +1 to −1 were calculated, in a supercell of 96 atoms whose images lie 11.2 Å apart. There, at one mean-value k-point, away from Γ, VASP relaxed ten defect structures with PBEsol, and then, with r²SCAN, the best at each charge that the defect held. A relaxation stops, often at its first step in the second functional, once it is predicted to gain under 4 meV more in the first or 8 meV in the second, and that gain is counted. One that runs out of steps may have up to 50 meV left. The size correction (after Kumagai and Oba) uses a static permittivity of 8.9 to 12.8 by axis. Of two sites it is on the one that is lowest at a charge of +1, by 0.37 eV in PBEsol. Its other charges were started only there, and on another site its levels may differ.", "VASP then ran HSE06 on three of the defect's structures and on the perfect cell, with the atoms held. Those are the states that were stable in r²SCAN or might become so, and the hybrid hasn't tested any other charge. The valence-band top is the perfect cell's highest level, moved by r²SCAN's step from its k-point to the true top, and the gap of 4.8 eV is HSE06's by our DFT code.", "The study in r²SCAN has these doubts. At a charge of −1, but for the move of the conduction-band bottom to HSE06's, electrons are bound hardly more deeply than in the perfect crystal, if at all, and may lie on the host. So that charge isn't counted. Whether a charge more negative than 0 is stable isn't known, since that turns on an energy that this method can't give. The hybrid ran only on its structures, so a level beside a charge of −1 isn't settled here either.", "As the Fermi level rises through the gap, the defect's charge seems to go from +1 to 0, then −1. (+1/0) lies 2.48 eV above the valence-band top and 2.28 eV below the conduction-band bottom. (0/−1) isn't settled, and came out 4.02 eV above the valence-band top and 0.75 eV below the conduction-band bottom.", "Counting from the valence-band top, the study from r²SCAN's energies, in the same gap, has (+1/0) at 2.89 eV; (0/−1) at 4.07 eV. Not all of that study's levels are settled.", "At a charge of +1, it has 1 V at 2.11 Å and 1 Ga at 2.47 Å, where O had 1 V at 1.65 Å and 1 Ga at 1.96 Å, and lies 0.5 Å off the site. At a charge of 0, with one unpaired electron and 90% of the atoms' spin on one V, it has 1 V at 2.20 Å and 1 Ga at 2.36 Å, where O had 1 V at 1.65 Å and 1 Ga at 1.96 Å, and lies 0.4 Å off the site. At a charge of −1, with two unpaired electrons and 91% of the atoms' spin on one V, it has 1 V at 2.23 Å and 1 Ga at 2.32 Å, where O had 1 V at 1.65 Å and 1 Ga at 1.96 Å, and lies 0.4 Å off the site.", "At a charge of −1, HSE06 leaves a force of 1.6 eV/Å, net of any in the perfect cell, on an atom, so that state might gain up to some tenths of an eV by relaxing."]}, "run_times": {"this_property": ["Our DFT code, r²SCAN single point (12 atoms, 60 k-points): 12 s on 4 vCPUs (Intel Xeon).", "Our DFT code, HSE06 single point with band energies (12 atoms, 45 k-points, bands at 3 k-points): 28 s on 16 vCPUs (AMD EPYC).", "Our DFT code, r²SCAN single point with band energies (12 atoms, 180 k-points, bands at 4 k-points): 15 s on 4 vCPUs (Intel Xeon).", "Our DFT code, r²SCAN DFPT Γ-point phonons, permittivity and Born charges with their ground state (12 atoms, 60 k-points, further k-points of its own for the field's response): 12 s on 16 vCPUs (AMD EPYC).", "pydefect, finite-size charge corrections, 12 runs: 2 to 5 s each on 4 vCPUs, summing to 34 s.", "Its runs, timed or not, include those on the perfect crystal, and the semilocal search for the defect's structures."]}}